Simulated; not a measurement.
{"formula": "LiHgI3", "space_group": "Cmc2_1", "property": "refractive index and optical absorption", "method": {"name": "r²SCAN with spin–orbit coupling, by independent particles, with the shift that would give HSE06's gap without the coupling, and without excitons, local fields or phonons", "program": "dft", "known_error": "In our tests it missed 15 measured gaps of compounds of Tl, Pb or Bi by 0.4 eV on average, mostly too low, and eight refractive indices were 4% too high."}, "notes": ["Each transition is smeared by 0.1 eV, which limits how well an onset is placed.", "Local fields would lower the index and the absorption most for light polarised perpendicular to its layers. In our tests on four layered semiconductors, that index less the one within the layers was 0.2 to 0.6 too high, so a large birefringence may be half the real one, and a small one many times too small or of the wrong sign.", "The onsets share the error of HSE06's gap. In our tests on 150 semiconductors to which it gave 1 to 4 eV, HSE06 missed the measured gap by 0.3 eV on average, and was up to about 1 eV too narrow in ionic ones.", "The remaining notes are on the crystal's structure and ground state.", "The gap of a halide in r²SCAN+rVV10 is typically 25 to 35% too narrow, by our tests.", "With spin–orbit coupling a gap in r²SCAN+rVV10 is usually too narrow, so it needn't be nearer the real one than the gap without."], "values": {"refractive_index_at_long_wavelengths": 2.23, "electronic_permittivity": 4.95, "refractive_index_at_589_nm": 2.42, "refractive_index_at_589_nm_by_polarisation": {"along a": 2.34, "along b": 2.34, "along c": 2.55}, "birefringence_at_long_wavelengths": 0.164, "birefringence_at_589_nm": 0.21, "abbe_number": null, "onset_of_direct_absorption_at_1_per_μm_eV": 2.45, "onset_above_band_gap_eV": 0.04, "onset_of_direct_absorption_at_10_per_μm_eV": 3.09, "direct_absorption_at_589_nm_per_μm": 0, "efficiency_of_an_ideal_solar_cell_0.5_μm_thick_by_direct_absorption_percent": 13.2}, "structure": {"cell": {"a": 4.386, "b": 21.93, "c": 7.218}, "sites": [["Li", "4a", 0, 0.1688, 0], ["Hg", "4a", 0, 0.3756, 0.0552], ["I", "4a", 0, 0.0602, 0.731], ["I", "4a", 0, 0.2685, 0.2682], ["I", "4a", 0, 0.3967, 0.684]], "relaxed_in": "r²SCAN+rVV10", "starting_structure": "a calculated one from the Alexandria database"}, "ground_state": {"method": "r²SCAN+rVV10", "program": "dft", "energy_above_hull_meV_per_atom": 4, "magnetic_order": "none"}, "notes_on_the_results": {"notes": ["Every transition is moved up by 0.56 eV, which without the coupling would make the least direct gap 2.71 eV, as in HSE06. The coupling narrows r²SCAN's least direct gap by 0.30 eV, to 1.85 eV, which the shift makes 2.41 eV. It narrows r²SCAN's band gap by 0.30 eV, and the same change turns the 2.71 eV in HSE06 into 2.41 eV.", "The polarisations' onsets lie close together: their spread, from where one reaches 1 per μm to where all do, is 0.04 eV.", "Up to 9 eV, the mean ε₂, smoothed by 0.1 eV, has peaks of 4.7 at 3.7 eV and 7.5 at 7.5 eV.", "The mean index rises by 0.2542 from 656 to 486 nm, for an Abbe number of 5.6, which doesn't count, since the crystal absorbs at or near those wavelengths.", "Sunlight (AM1.5G) offers 7.3 mA/cm² above the band gap of 2.41 eV, of which a film 500 nm thick on a mirror, with no reflection at its front, absorbs 6.8. With only the radiative loss of a perfect absorber with that gap, a film's efficiency would be 13.2%.", "Without the coupling, by the same functional and shift, absorption would reach 1 per μm at 2.73 eV, which is 0.02 eV above its band gap of 2.71 eV; the index at 589 nm would be 2.38; a film's efficiency would be 8.1%."]}, "run_times": {"this_property": ["r²SCAN single point, 2 runs (10 atoms): 8 s (36 k-points) and 19 s (135 k-points) on 4 vCPUs (AMD EPYC).", "r²SCAN single point with band energies, 2 runs (10 atoms, 36 k-points): 12 s (bands at 9 k-points) and 32 s (bands at 54 k-points) on 4 vCPUs (AMD EPYC).", "HSE06 single point with band energies (10 atoms, 36 k-points, bands at 3 k-points): 24 s on 16 vCPUs (AMD EPYC).", "r²SCAN+SOC single point with band energies (10 atoms, 36 k-points, with a search for the band edges over many further k-points): 10 s on 16 vCPUs (AMD EPYC).", "r²SCAN+SOC single point with independent-particle optics (10 atoms, 80 k-points, 2,160-point k-mesh for the optics, 268 bands): 8.8 min on 16 vCPUs (AMD EPYC).", "r²SCAN single point with independent-particle optics (10 atoms, 80 k-points, 2,160-point k-mesh for the optics, 134 bands): 3.4 min on 16 vCPUs (AMD EPYC).", "r²SCAN single point with independent-particle optics (10 atoms, 60 k-points, 30-point k-mesh for the optics, 134 bands, k·p interpolation between the k-points): 97 s on 4 vCPUs (AMD EPYC).", "Together these used 3.6 vCPU-hours."]}}